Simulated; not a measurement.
{"formula": "Pd8Zn2Bi", "space_group": "C2/m", "property": "relaxed structure and formation energy", "method": {"name": "r²SCAN", "program": "dft", "known_error": "On alloys and other crystals with few anions or none in our tests, it missed measured formation enthalpies by 0.05 eV per atom and volumes by 1.5% on average. Its competing phases and elements may have used any of our builds. Put on one zero, their energies agreed within 0.13 meV per atom in nine of ten, but about one magnetic run in fifty ended in another state."}, "notes": ["A learned potential took the relaxation's first steps, and DFT finished it. No distortion of lower symmetry was looked for, except any that an order of spins or orbitals brings, so the crystal may be unstable against one.", "The values with spin–orbit coupling rest on a further run, with no atom moved. All the others leave it out. In our tests on four compounds of Pb, formation energies lay 0.12 eV per atom below measured enthalpies on average without the coupling, and 0.03 below with it.", "The hull is built from a list of measured and predicted phases of these elements, in the same method. Most of those were relaxed by a learned potential and then loosely by DFT, which in a few left the potential's cell as it was.", "In our tests the cohesive energies of 22 transition metals missed by 0.4 eV per atom on average, and a compound carries its elements' errors in proportion.", "Without spin–orbit coupling, which lowers free atoms of Tl, Pb, Bi and Po, the cohesive energy is too high.", "The states at the Fermi level are averaged over about 0.1 eV.", "A label such as Pd1 counts that element's sites, in the structure's order.", "The formation energy is relative to fcc Pd (ferromagnetic in r²SCAN, unlike the real metal; the moments lower that metal by about 10 meV per Pd atom), hcp Zn and rhombohedral Bi.", "Our list of phases has no other structure of this formula, so none was compared."], "values": {"formation_energy_eV_per_atom": -0.333, "energy_above_hull_meV_per_atom": 25, "cohesive_energy_eV_per_atom": 3.79, "band_gap_eV": 0.0, "states_at_fermi_level_per_eV_per_atom": 0.34, "unenhanced_sommerfeld_coefficient_mJ_per_K2_per_mol_of_atoms": 0.8, "density_g_per_cm3": 11.61, "volume_Å3_per_atom": 15.48, "magnetic_order": "none", "formation_energy_with_spin_orbit_eV_per_atom": -0.312, "band_gap_with_spin_orbit_eV": 0.0, "states_at_fermi_level_with_spin_orbit_per_eV_per_atom": 0.35, "dimensions_of_bonding": 3, "is_polar": false, "nearest_neighbours_Å": {"Pd–Zn": 2.57, "Pd–Bi": 2.7}, "neighbours": {"Pd1": "3 Zn (2 at 2.66 and 1 at 2.82 Å), 8 Pd at 2.73 to 2.96 Å and 1 Bi at 2.88 Å", "Pd2": "3 Zn (1 at 2.58 and 2 at 2.81 Å), 8 Pd at 2.69 to 2.86 Å and 1 Bi at 2.70 Å [cuboctahedron]", "Pd3": "3 Zn (1 at 2.57 and 2 at 2.64 Å), 7 Pd at 2.69 to 3.05 Å and 2 Bi at 3.02 Å", "Pd4": "1 Zn at 2.63 Å, 9 Pd at 2.74 to 3.05 Å and 2 Bi at 2.84 Å [cuboctahedron]", "Zn": "10 Pd at 2.57 to 2.82 Å and 2 Zn at 3.09 Å [cuboctahedron]", "Bi": "12 Pd at 2.70 to 3.02 Å [cuboctahedron]"}, "shortest_distances_of_other_pairs_Å": {"Zn–Bi": 3.87}, "lowest_mixture_of_other_formulas": [{"formula": "Pd2Zn", "space_group": "Pnma", "share_of_atoms": 0.545, "formation_energy_eV_per_atom": -0.48, "structure_is_from": "the Materials Project"}, {"formula": "Pd5Bi", "space_group": "C2/m", "share_of_atoms": 0.273, "formation_energy_eV_per_atom": -0.195, "structure_is_from": "Alexandria"}, {"formula": "Pd3Bi", "space_group": "Pmma", "share_of_atoms": 0.182, "formation_energy_eV_per_atom": -0.239, "structure_is_from": "the Materials Project"}], "energy_above_that_mixture_meV_per_atom": 25}, "structure": {"cell": {"a": 13.938, "b": 4.086, "c": 6.26, "beta": 107.18}, "sites": [["Pd", "4i", 0.1019, 0, 0.4726], ["Pd", "4i", 0.1817, 0, 0.9267], ["Pd", "4i", 0.3436, 0, 0.7749], ["Pd", "4i", 0.4566, 0, 0.2729], ["Zn", "4i", 0.2804, 0, 0.3463], ["Bi", "2a", 0, 0, 0]], "relaxed_in": "r²SCAN", "before_relaxation": {"source": "a calculated one from the Alexandria database", "space_group": "C2/m", "cell": {"a": 14.089, "b": 4.114, "c": 6.318, "beta": 106.77}, "sites": [["Pd", "4i", 0.1008, 0, 0.4724], ["Pd", "4i", 0.1818, 0, 0.926], ["Pd", "4i", 0.3452, 0, 0.7777], ["Pd", "4i", 0.4567, 0, 0.2735], ["Zn", "4i", 0.2799, 0, 0.3467], ["Bi", "2a", 0, 0, 0]]}}, "notes_on_the_results": {"notes": ["No lower state came from starting with parallel spins."]}, "run_times": {"relaxation_and_ground_state": ["The learned potential PET-MAD, first guess at the structure, which DFT may not use (11 atoms): 19 s on 4 vCPUs (AMD EPYC).", "r²SCAN single point, 2 runs (11 atoms): 16 s (200 k-points, light settings) and 18 s (72 k-points, spin-polarised) on 4 vCPUs (AMD EPYC).", "r²SCAN single point, 3 runs (11 atoms): from 9 s (200 k-points, spin-polarised, light settings) to 17 s (576 k-points) on 16 vCPUs (AMD EPYC), summing to 37 s.", "r²SCAN relaxation (11 atoms, 243 k-points, 5 steps): 14 s on 16 vCPUs (AMD EPYC).", "r²SCAN single point with band energies (11 atoms, 315 k-points, bands at 348 k-points): 19 s on 16 vCPUs (AMD EPYC).", "r²SCAN single point with density of states (11 atoms, 135 k-points, 1,080-point k-mesh for the density of states): 12 s on 16 vCPUs (AMD EPYC).", "r²SCAN+SOC single point with density of states (11 atoms, 135 k-points, 1,080-point k-mesh for the density of states): 57 s on 16 vCPUs (AMD EPYC).", "Together these used 41 vCPU-minutes."]}}